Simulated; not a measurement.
{"formula": "V2O5", "space_group": "Pnma", "property": "spin–orbit splittings at the band edges", "method": {"name": "r²SCAN with spin–orbit coupling", "program": "dft", "known_error": "In our tests on 11 semiconductors with no atom heavier than tellurium, r²SCAN's split-off energies were typically 5% under the measured ones (in Carrier and Wei, arXiv:cond-mat/0403409), while its gaps are usually too narrow, and its spin splittings have had only one test against measurement (Sakano et al., arXiv:1205.3005)."}, "notes": ["The bands, and so the gap, were made self-consistent with spin–orbit coupling, with no atom moved.", "The crystal has an inversion, which with time reversal keeps every level twofold, so no band's spins are split.", "Coordinates of k are in the reciprocal axes of the conventional cell.", "The remaining notes are on the crystal's structure and ground state.", "In our tests on thirteen oxides of pentavalent V, the gap in r²SCAN was from 13% narrower than the measured one to 30% wider, and more often wider."], "caution": "The crystal's structure or ground state is in some doubt; see the notes after the results.", "values": {"r²SCAN_gap_without_the_coupling_eV": 2.33, "r²SCAN_gap_with_the_coupling_eV": 2.33, "valence_top_at": "near k = (0, 0.33, 0.5)", "conduction_bottom_at": "Γ", "valence_spin_splitting_meV": 0, "valence_spin_splitting_coefficient_α_eV_Å": 0, "conduction_spin_splitting_meV": 0, "conduction_spin_splitting_coefficient_α_eV_Å": 0}, "measured": ["Measured on V2O5 (Pmmn): band gap 2.23 eV.", "Measured on V2O5 (Pmmn): band gap 2.2 eV (indirect).", "Measured on V2O5 (orthorhombic layered (Pmmn)): optical gap 2.3 eV (single crystal, 300 K, transmission EELS)."], "structure": {"cell": {"a": 9.897, "b": 3.555, "c": 9.849}, "sites": [["V", "4c", 0.0703, 0.25, 0.1064], ["V", "4c", 0.374, 0.25, 0.0168], ["O", "4c", 0.0711, 0.25, 0.5372], ["O", "4c", 0.2441, 0.25, 0.1437], ["O", "4c", 0.2882, 0.25, 0.8826], ["O", "4c", 0.4359, 0.25, 0.544], ["O", "4c", 0.4955, 0.25, 0.2523]], "relaxed_in": "r²SCAN+rVV10", "starting_structure": "a calculated one from the Materials Project"}, "ground_state": {"method": "r²SCAN+rVV10", "program": "dft", "energy_above_hull_meV_per_atom": 26, "magnetic_order": "none"}, "notes_on_the_results": {"notes": ["Without the coupling, neither edge is a threefold level that lies clear of the other bands, so no split-off energy is given.", "The remaining notes are on the crystal's structure and ground state.", "The crystal lies 26 meV per atom above another structure of this formula, one from our own calculations in space group P4/n."]}, "run_times": {"this_property": ["r²SCAN single point (28 atoms, 32 k-points): 16 s on 4 vCPUs (AMD EPYC).", "r²SCAN single point (28 atoms, 108 k-points): 9 s on 16 vCPUs (AMD EPYC).", "r²SCAN single point with band energies, 3 runs (28 atoms, 32 k-points): from 8 s (bands at 30 k-points) to 13 s (bands at 67 k-points) on 16 vCPUs (AMD EPYC), summing to 29 s.", "r²SCAN+SOC single point with band energies (28 atoms, 32 k-points, with a search for the band edges over many further k-points): 27 s on 16 vCPUs (AMD EPYC).", "Together these used 18 vCPU-minutes."]}}